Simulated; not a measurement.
{"formula": "BaPtRhO6", "space_group": "P312", "property": "dielectric response", "method": {"name": "PBEsol+U (U = 3.5 eV on Rh) perturbation theory, at 0 K", "program": "dft", "known_error": "In our tests of PBEsol on magnetic insulators, nearly all with a U, the electronic permittivity was typically 17% above the measured one (17 crystals, whose mean errors ran from 5 to 40%), and the static one typically 15% off, mostly too high, and at worst by about 43% (19, many measured at room temperature), but no tested crystal had a moment on a 4d or 5d metal."}, "notes": ["The values leave out spin–orbit coupling.", "The remaining notes are on the crystal's structure and ground state.", "The ground state's two gaps alone don't show whether spin–orbit coupling has inverted the bands.", "The magnetic orders were compared without spin–orbit coupling, which is strong on Rh, and can change which is lowest.", "r²SCAN can choose the wrong magnetic order, or give one to a crystal that really has none."], "caution": "The crystal's structure or ground state is in some doubt; see the notes after the results.", "values": {"static_permittivity": null, "electronic_permittivity": null, "ionic_permittivity": null, "refractive_index": null, "principal_refractive_indices": null, "birefringence": null, "reflectance_below_the_gap": null, "electronic_polarisability_Å3_per_formula_unit": null, "static_permittivity_tensor": null, "electronic_permittivity_tensor": null, "born_charges_e": null, "infrared_active_frequencies_cm-1": null, "permittivity_that_each_adds": null, "other_optical_frequencies_cm-1": null, "highest_polar_longitudinal_frequency_cm-1": null}, "structure": {"cell": {"a": 5.234, "c": 5.748}, "sites": [["Ba", "1a", 0, 0, 0], ["Pt", "1d", "1/3", "2/3", 0.5], ["Rh", "1f", "2/3", "1/3", 0.5], ["O", "6l", 0.3768, 0.004, 0.3139]], "relaxed_in": "r²SCAN", "starting_structure": "a calculated one from the Alexandria database"}, "ground_state": {"method": "r²SCAN", "program": "dft", "energy_above_hull_meV_per_atom": 53, "magnetic_order": "antiferromagnetic", "kind_of_order_is_decided_in_this_method": false}, "notes_on_the_results": {"notes": ["No permittivity is given. In r²SCAN the gap is under 0.3 eV, so the crystal was relaxed again in PBEsol+U, with a U of 3.5 eV on Rh. These results are for that crystal, and the structure that is given is the one from which it began. The new cell is 2.9% smaller. In PBEsol+U the crystal has no gap, so it screens a steady field completely.", "The remaining notes are on the crystal's structure and ground state.", "The magnetic order is undecided, since the lowest states are too close to rank with confidence.", "The Rh ions lie on a symmetry axis and, by a rough count from the net moment, may have their d level partly filled, and no run started from a Jahn–Teller distortion that alternates from ion to ion. So r²SCAN could have missed a gap that needs such a distortion, or an order of the orbitals or charges.", "Without a U, the gap in r²SCAN of a compound with moments on an open d shell can be several times too narrow."]}, "run_times": {"this_property": ["PBEsol+U single point, 10 runs (18 atoms, spin-polarised): from 11 s (32 k-points, light settings) to 71 s (48 k-points) on 4 vCPUs (AMD EPYC), summing to 3.7 min.", "PBEsol+U single point (18 atoms, 500 k-points, spin-polarised): 27 s on 16 vCPUs (AMD EPYC).", "PBEsol+U search for the lowest filling of the orbitals, 2 runs (18 atoms, 12 k-points, spin-polarised, light settings): 37 to 88 s each on 4 vCPUs (AMD EPYC).", "PBEsol+U relaxation, 2 runs (18 atoms, 196 k-points, spin-polarised, 7 steps): 25 to 31 s each on 16 vCPUs (AMD EPYC).", "PBEsol+U single point with band energies (18 atoms, 500 k-points, bands at 126 k-points, spin-polarised): 47 s on 16 vCPUs (AMD EPYC).", "Together these used 58 vCPU-minutes."]}}